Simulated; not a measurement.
{"formula": "TiGeTe6", "space_group": "C2/m", "property": "relaxed structure and formation energy", "method": {"name": "r²SCAN+rVV10", "program": "dft", "known_error": "On crystals of molecules or chains in our tests, it missed measured formation enthalpies by 0.07 eV per atom and volumes by 3% on average. Its competing phases and elements may have used any of our builds. Put on one zero, their energies agreed within 0.13 meV per atom in nine of ten, but about one magnetic run in fifty ended in another state."}, "notes": ["A learned potential took the relaxation's first steps, and DFT finished it. No distortion of lower symmetry was looked for, except any that an order of spins or orbitals brings, so the crystal may be unstable against one.", "The values with spin–orbit coupling rest on a further run, with no atom moved. All the others leave it out.", "The hull is built from a list of measured and predicted phases of these elements, in the same method. Most of those were relaxed by a learned potential and then loosely by DFT, which in a few left the potential's cell as it was.", "In our tests the cohesive energies of 22 transition metals missed by 0.4 eV per atom on average, and a compound carries its elements' errors in proportion.", "A label such as Te1 counts that element's sites, in the structure's order.", "The formation energy is relative to ω-Ti (lower in r²SCAN+rVV10 than its usual form), diamond Ge and trigonal Te.", "Our list of phases has no other structure of this formula, so none was compared."], "caution": "Some of these results are doubtful; see the notes after them.", "structure": {"cell": {"a": 14.289, "b": 3.916, "c": 17.631, "beta": 104.96}, "sites": [["Ti", "4i", 0.2357, 0, 0.2598], ["Ge", "4i", 0.2203, 0, 0.4066], ["Te", "4i", 0.0893, 0, 0.1163], ["Te", "4i", 0.1281, 0, 0.6545], ["Te", "4i", 0.1831, 0, 0.8202], ["Te", "4i", 0.3456, 0, 0.9812], ["Te", "4i", 0.3746, 0, 0.5361], ["Te", "4i", 0.4149, 0, 0.7459]], "relaxed_in": "r²SCAN+rVV10", "before_relaxation": {"source": "a calculated one from the Materials Project", "space_group": "C2/m", "cell": {"a": 14.753, "b": 3.935, "c": 17.838, "beta": 104.64}, "sites": [["Ti", "4i", 0.2351, 0, 0.2611], ["Ge", "4i", 0.2207, 0, 0.4074], ["Te", "4i", 0.0935, 0, 0.1189], ["Te", "4i", 0.1325, 0, 0.6552], ["Te", "4i", 0.1858, 0, 0.8183], ["Te", "4i", 0.3442, 0, 0.9778], ["Te", "4i", 0.3705, 0, 0.5351], ["Te", "4i", 0.4108, 0, 0.7443]]}}, "values": {"formation_energy_eV_per_atom": -0.342, "energy_above_hull_meV_per_atom": 0, "cohesive_energy_eV_per_atom": 3.34, "band_gap_eV": 0.38, "gap_is_direct": false, "least_direct_gap_eV": 0.51, "density_g_per_cm3": 6.18, "volume_Å3_per_atom": 29.78, "magnetic_order": "none", "formation_energy_with_spin_orbit_eV_per_atom": -0.336, "band_gap_with_spin_orbit_eV": 0.33, "least_direct_gap_with_spin_orbit_eV": 0.41, "dimensions_of_bonding": 1, "is_polar": false, "nearest_neighbours_Å": {"Ti–Ge": 2.65, "Ge–Te": 2.72, "Te–Te": 2.82, "Ti–Te": 2.83}, "neighbours": {"Ti": "1 Ge at 2.65 Å and 7 Te at 2.83 to 2.90 Å", "Ge": "1 Ti at 2.65 Å and 7 Te (3 at 2.72 to 2.74 and 4 at 3.30 to 3.48 Å)", "Te1": "1 Ti at 2.84 Å and 4 Te (2 at 2.91 and 2 at 3.13 Å)", "Te2": "1 Te at 2.82 Å, 2 Ti at 2.90 Å and 2 Ge at 3.30 Å", "Te3": "2 Te at 2.82 and 3.17 Å and 2 Ti at 2.83 Å", "Te4": "3 Te (2 at 2.91 and 1 at 3.17 Å)", "Te5": "3 Ge (2 at 2.72 and 1 at 2.74 Å)", "Te6": "2 Ti at 2.89 Å, 2 Te at 3.13 Å and 2 Ge at 3.48 Å"}, "shortest_distances_of_other_pairs_Å": {"Ge–Ge": 3.74, "Ti–Ti": 3.92}, "lowest_mixture_of_other_formulas": [{"formula": "TiTe2", "space_group": "P-3m1", "share_of_atoms": 0.375, "formation_energy_eV_per_atom": -0.83, "structure_is_from": "the Materials Project"}, {"formula": "Te", "share_of_atoms": 0.375}, {"formula": "GeTe", "space_group": "R-3m", "share_of_atoms": 0.25, "formation_energy_eV_per_atom": -0.069, "structure_is_from": "Alexandria"}], "energy_above_that_mixture_meV_per_atom": -13}, "measured": ["Measured on TiGeTe6 (monoclinic): density 6.39 g/cm³ (single crystal, 113 K, X-ray density)."], "notes_on_the_results": {"notes": ["With a gap as narrow as this crystal's, r²SCAN+rVV10 can put the wrong valley lowest, as it does in Ge.", "Through its 7 Te, Ti shares faces with 2 Ti and 1 Ge, and edges with 2 Ge. Through its 7 Te, Ge shares faces with 1 Ti and 2 Ge, and edges with 2 Ti and 2 Ge.", "The strongest bonds, judged by their lengths, form chains, and the shortest contact between those is Te–Te at 3.56 Å.", "No moments survive from a start with parallel spins.", "The band gap is indirect, from a point near k = (0.13, 0.12, −0.03) to a point near k = (1, 0.19, −0.5). The least direct gap lies at the zone-boundary point k = (1, 0, −0.5). Here k is in the reciprocal axes of the conventional cell.", "In r²SCAN+rVV10, a gap as narrow as this crystal's is often half the real one, or less."]}, "run_times": {"relaxation_and_ground_state": ["r²SCAN+rVV10 single point, 2 runs (16 atoms): 11 s (24 k-points, spin-polarised) and 14 s (96 k-points) on 16 vCPUs (AMD EPYC).", "r²SCAN+rVV10 single point (16 atoms, 40 k-points): 18 s on 4 vCPUs (AMD EPYC).", "r²SCAN+rVV10 relaxation, 2 runs (16 atoms): 26 s (48 k-points, 11 steps) and 32 s (90 k-points, 6 steps) on 16 vCPUs (AMD EPYC).", "r²SCAN+rVV10 single point with band energies, 4 runs (16 atoms, 60 k-points): from 10 s (bands at 11 k-points) to 36 s (bands at 88 k-points) on 16 vCPUs (AMD EPYC), summing to 82 s.", "r²SCAN+rVV10+SOC single point with band energies (16 atoms, 40 k-points, bands at 13 k-points): 27 s on 16 vCPUs (AMD EPYC).", "Together these used 52 vCPU-minutes."]}}